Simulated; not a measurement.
{"formula": "Y2O3", "space_group": "Ia-3", "property": "a dopant's or impurity's charge states, levels and formation energy", "of": {"defect": "Ni on Y's site", "site": ["Y", "8a", 0, 0, 0]}, "series": ["Guests on Y's site in Y2O3 (Ia-3)", "Ni on Y's site in different crystals"], "results": {"r²SCAN": {"method": {"name": "r²SCAN supercell at one k-point, searched from several starting structures in PBEsol, corrected for its size, and set against HSE06's band edges", "program": "VASP 6.6.1 for the supercells and the alignment of the band edges, and our DFT code for the host's permittivities, gap in HSE06 and competing phases, with our own scripts for the search, the relaxations and the size correction", "known_error": "As it's run here, against 45 measured levels of 3d metals on a site (19 in Si or Ge), this method was 0.21 eV off on average, or 17% of the gap (101% at worst), and mostly too high, where guessing mid-gap is 24% off. Any that it didn't find in the gap (8) count as at its edge. That missed our pass mark, since it often mistook the change from one guest to another. As it's run here, 30 levels of 3d metals were 0.19 eV from measured ones on average, or 22% of their mean depth, and mostly too high. Any that it didn't find in the gap (1) count as at its edge. The tests of the method as it's run here weren't blind: the calculation, and our rules for which values count, were refined after results on those cases had been seen, though nothing was fitted to them. With earlier builds and no larger supercell, a blind test passed our mark on 28 levels of Ti to Cu, nearly all in tetrahedral semiconductors, whose depths were 0.18 eV from measured ones on average (21% of the mean depth), though both in gaps of over 3.5 eV were 0.8 eV too high. Formation energies were checked only for 8 interstitial 3d metals in Si, and were 0.43 eV (16%) from measured ones on average, and mostly too low.", "formation_energies": "They are VASP's, and aren't shifted to our DFT code's, since no repeat in that code gave one. Only one of the host's elements is set by our DFT code's formation energy of the host. VASP's PAW files here are lighter, and on 247 binary compounds such files' formation energies differed from our DFT code's by 2% on average, but by up to 0.6 eV an ion in oxides."}, "values": {"stable_charges": null, "transition_levels": null, "formation_energy_with_fermi_level_at_valence_band_top_eV": null, "formation_energy_with_fermi_level_in_mid_gap_eV": null}}, "HSE06": {"method": {"name": "HSE06 supercell at one k-point, with the atoms relaxed from where r²SCAN left them after a search in PBEsol, and corrected for its size", "program": "Our DFT code, after the semilocal runs in VASP 6.6.1, with our own scripts for the search, the relaxations and the size correction", "known_error": "As it's run here, against 45 measured levels of 3d metals on a site (19 in Si or Ge), this method was 0.18 eV off on average, or 16% of the gap (101% at worst), where guessing mid-gap is 24% off. Any that it didn't find in the gap (7) count as at its edge. That missed our pass mark, since it often mistook the change from one guest to another. As it's run here, 30 levels of 3d metals were 0.18 eV from measured ones on average, or 21% of their mean depth. Any that it didn't find in the gap (5) count as at its edge. The tests of the method as it's run here weren't blind: the calculation, and our rules for which values count, were refined after results on those cases had been seen, though nothing was fitted to them."}, "values": {"stable_charges": null, "transition_levels": null}}, "DD-RSH-CAM": {"method": {"name": "DD-RSH-CAM supercell at one k-point, with the atoms relaxed from where r²SCAN left them after a search in PBEsol, and corrected for its size", "program": "Our DFT code, after the semilocal runs in VASP 6.6.1, with our own scripts for the search, the relaxations and the size correction", "known_error": "As it's run here, against 42 measured levels of 3d metals on a site (19 in Si or Ge), this method was 0.23 eV off on average, or 19% of the gap (89% at worst), where guessing mid-gap is 24% off. Any that it didn't find in the gap (7) count as at its edge. That missed our pass mark, since it often mistook the change from one guest to another. It gave no value for 3 more. As it's run here, 27 levels of 3d metals were 0.44 eV from measured ones on average, or 51% of their mean depth. We count that as a miss. Any that it didn't find in the gap (7) count as at its edge. It gave no value for 3 more, which may be the harder ones. The tests of the method as it's run here weren't blind: the calculation, and our rules for which values count, were refined after results on those cases had been seen, though nothing was fitted to them."}, "values": {"stable_charges": null, "transition_levels": null}}}, "agreement": "No functional gave this defect settled charges or levels, so there are none to compare.", "explaining_quantities": {"about": "These are for the first supercell, and the charges that came out stable, except those whose energy is only an estimate. Each functional relaxes from the last one's structure, and stops once it's predicted to gain under 8 meV more (16 in r²SCAN, after its first step), so distances may be a few hundredths of an Å off its own minimum, or still the last one's. One k-point can split bonds that should be equal, by as much as 6% for a soft centre in a narrow gap, and so a splitting of that size doesn't show a real distortion. A guest's move off its site may be false too. Orbitals are Kohn–Sham ones at the supercell's one k-point, which misses the band edges, and count from that functional's own valence-band top with no correction for the cell's charge, so they aren't transition levels. The nearest atoms needn't all be bonded.", "host_band_edges_on_r²SCAN's_structure_with_the_mean_potentials_aligned": {"r²SCAN": {"valence_band_top_eV": 0.0, "conduction_band_bottom_eV": 4.67}, "HSE06": {"valence_band_top_eV": -0.74, "conduction_band_bottom_eV": 4.92}}, "r²SCAN": {"moments_and_shares": "within VASP's atomic spheres", "nearest_atoms_of_the_replaced_atom_Å": {"O": [2.28, 2.28, 2.28, 2.28, 2.28, 2.28]}, "by_charge": {"+3": {"is_settled": false, "nearest_atoms_Å": {"O": [1.87, 1.87, 1.92, 1.94, 1.98, 2.0]}, "guest_off_its_site_Å": 0.29, "largest_move_of_a_host_atom_Å": 0.82, "the_cell's_moment_μB": 0, "highest_filled_orbital": {"eV": -0.09, "percent_on_the_guest": 1}, "lowest_empty_orbital": {"eV": 1.29, "percent_on_the_guest": 54}}, "+1": {"is_settled": false, "no_atom_moved_in_this_functional": true, "nearest_atoms_Å": {"O": [2.0, 2.0, 2.0, 2.01, 2.0, 2.01]}, "guest_off_its_site_Å": 0.0, "largest_move_of_a_host_atom_Å": 0.3, "the_cell's_moment_μB": 0, "highest_filled_orbital": {"eV": -0.03, "percent_on_the_guest": 3}, "lowest_empty_orbital": {"eV": 1.56, "percent_on_the_guest": 54}}, "0": {"is_settled": false, "no_atom_moved_in_this_functional": true, "nearest_atoms_Å": {"O": [2.02, 2.02, 2.02, 2.02, 2.29, 2.33]}, "guest_off_its_site_Å": 0.01, "largest_move_of_a_host_atom_Å": 0.28, "the_cell's_moment_μB": 1, "moment_on_the_guest_μB": 1.0, "highest_filled_orbital": {"eV": 0.53, "percent_on_the_guest": 31}, "lowest_empty_orbital": {"eV": 1.47, "percent_on_the_guest": 48}}, "-1": {"is_settled": false, "nearest_atoms_Å": {"O": [2.2, 2.2, 2.22, 2.23, 2.23, 2.31]}, "guest_off_its_site_Å": 0.03, "largest_move_of_a_host_atom_Å": 0.09, "the_cell's_moment_μB": 2, "moment_on_the_guest_μB": 1.69, "highest_filled_orbital": {"eV": 0.78, "percent_on_the_guest": 80}, "lowest_empty_orbital": {"eV": 3.83, "percent_on_the_guest": 86}}, "-2": {"is_settled": false, "nearest_atoms_Å": {"O": [1.87, 1.87, 2.71, 2.77], "Y": [3.06, 3.16]}, "guest_off_its_site_Å": 1.08, "largest_move_of_a_host_atom_Å": 0.29, "the_cell's_moment_μB": 1, "moment_on_the_guest_μB": 1.01, "highest_filled_orbital": {"eV": 2.54, "percent_on_the_guest": 87}, "lowest_empty_orbital": {"eV": 4.04, "percent_on_the_guest": 90}}, "-3": {"is_settled": false, "nearest_atoms_Å": {"O": [1.86, 1.88, 2.73, 2.98], "Y": [2.79, 2.85]}, "guest_off_its_site_Å": 1.4, "largest_move_of_a_host_atom_Å": 0.37, "the_cell's_moment_μB": 0, "highest_filled_orbital": {"eV": 3.4, "percent_on_the_guest": 90}, "lowest_empty_orbital": {"eV": 5.11, "percent_on_the_guest": 6}}}}, "HSE06": {"moments_and_shares": "Hirshfeld's and Voronoi's, in our DFT code", "nearest_atoms_of_the_replaced_atom_Å": {"O": [2.28, 2.28, 2.28, 2.28, 2.28, 2.28]}, "by_charge": {"+3": {"is_settled": false, "nearest_atoms_Å": {"O": [1.84, 1.84, 1.91, 1.92, 1.95, 1.97]}, "guest_off_its_site_Å": 0.29, "largest_move_of_a_host_atom_Å": 0.86, "the_cell's_moment_μB": 0, "highest_filled_orbital": {"eV": -0.09, "percent_on_the_guest": 0}, "lowest_empty_orbital": {"eV": 2.69, "percent_on_the_guest": 49}}, "+1": {"is_settled": false, "nearest_atoms_Å": {"O": [1.97, 1.97, 1.97, 1.97, 1.97, 1.97]}, "guest_off_its_site_Å": 0.0, "largest_move_of_a_host_atom_Å": 0.34, "the_cell's_moment_μB": 0, "highest_filled_orbital": {"eV": -0.02, "percent_on_the_guest": 0}, "lowest_empty_orbital": {"eV": 2.98, "percent_on_the_guest": 50}}, "0": {"is_settled": false, "nearest_atoms_Å": {"O": [2.01, 2.01, 2.01, 2.02, 2.29, 2.33]}, "guest_off_its_site_Å": 0.01, "largest_move_of_a_host_atom_Å": 0.29, "the_cell's_moment_μB": 1, "moment_on_the_guest_μB": 1.13, "highest_filled_orbital": {"eV": 0.3, "percent_on_the_guest": 12}, "lowest_empty_orbital": {"eV": 2.45, "percent_on_the_guest": 40}}, "-1": {"is_settled": false, "nearest_atoms_Å": {"O": [2.21, 2.22, 2.23, 2.24, 2.24, 2.3]}, "guest_off_its_site_Å": 0.03, "largest_move_of_a_host_atom_Å": 0.09, "the_cell's_moment_μB": 2, "moment_on_the_guest_μB": 1.75, "highest_filled_orbital": {"eV": 0.45, "percent_on_the_guest": 15}, "lowest_empty_orbital": {"eV": 5.79, "percent_on_the_guest": 76}}, "-2": {"is_settled": false, "nearest_atoms_Å": {"O": [1.89, 1.89, 2.72, 2.81], "Y": [3.1, 3.16]}, "guest_off_its_site_Å": 1.04, "largest_move_of_a_host_atom_Å": 0.36, "the_cell's_moment_μB": 1, "moment_on_the_guest_μB": 1.0, "highest_filled_orbital": {"eV": 2.47, "percent_on_the_guest": 78}, "lowest_empty_orbital": {"eV": 6.08, "percent_on_the_guest": 4}}, "-3": {"is_settled": false, "nearest_atoms_Å": {"O": [1.87, 1.88, 2.75, 3.0], "Y": [2.79, 2.85]}, "guest_off_its_site_Å": 1.39, "largest_move_of_a_host_atom_Å": 0.4, "the_cell's_moment_μB": 0, "highest_filled_orbital": {"eV": 3.31, "percent_on_the_guest": 70}, "lowest_empty_orbital": {"eV": 6.12, "percent_on_the_guest": 3}}}}}, "structure": {"host": {"relaxed_in": "r²SCAN", "relaxed_by": "our DFT code", "cell": {"a": 10.609}, "sites": [["Y", "8a", 0, 0, 0], ["Y", "24d", 0.2826, 0, 0.25], ["O", "48e", 0.0983, 0.1408, 0.6299]], "starting_structure": "a measured one from the Crystallography Open Database"}, "defect_in_r²SCAN": {"supercell_vectors_Å": [[0.0, 0.0, -10.609], [0.0, 10.609, 0.0], [10.609, 0.0, 0.0]], "the_16_nearest_atoms_from_the_guest_by_charge_Å": {"+3, not settled": [["O", -0.7, 1.2, 1.24], ["O", -1.13, 0.68, -1.32], ["O", 1.37, -1.08, 0.81], ["O", 1.1, -1.47, -0.62], ["O", 1.4, 1.12, -0.84], ["O", -1.2, -1.36, 0.85], ["Y", -2.47, 2.1, 0.01], ["Y", 0.16, 2.45, -2.28], ["Y", -2.09, -0.2, 2.63], ["Y", 2.51, -0.12, -2.59], ["Y", 0.18, -2.86, 2.24], ["Y", 0.25, 2.45, 2.97], ["Y", -2.79, -0.25, -2.66], ["Y", 2.83, 2.8, 0.04], ["Y", -2.47, -3.15, -0.06], ["Y", 3.07, -2.65, 0.02]], "+1, not settled": [["O", -0.83, 1.31, 1.26], ["O", 1.27, -0.84, 1.31], ["O", -1.31, -1.27, 0.83], ["O", -1.26, 0.84, -1.31], ["O", 1.31, 1.26, -0.84], ["O", 0.84, -1.31, -1.27], ["Y", -2.24, -0.03, 2.6], ["Y", -2.6, 2.24, 0.03], ["Y", 0.03, -2.61, 2.24], ["Y", -0.03, 2.61, -2.24], ["Y", 2.61, -2.24, -0.03], ["Y", 2.24, 0.03, -2.61], ["Y", -2.64, -2.98, -0.05], ["Y", 0.05, 2.64, 2.98], ["Y", -2.98, -0.05, -2.64], ["Y", 2.64, 2.98, 0.05]], "0, not settled": [["O", -1.33, -1.26, 0.86], ["O", -1.28, 0.85, -1.31], ["O", 1.34, 1.24, -0.87], ["O", 1.28, -0.86, 1.3], ["O", -1.02, 1.5, 1.4], ["O", 1.04, -1.53, -1.42], ["Y", -0.02, 2.57, -2.23], ["Y", 0.03, -2.59, 2.22], ["Y", -2.24, 0.01, 2.6], ["Y", 2.25, -0.03, -2.62], ["Y", -2.61, 2.25, 0.04], ["Y", 2.62, -2.27, -0.06], ["Y", 2.97, 0.03, 2.61], ["Y", 2.63, 2.96, 0.03], ["Y", -2.96, -0.05, -2.63], ["Y", -2.62, -2.98, -0.05]], "-1, not settled": [["O", 1.44, 1.33, -0.99], ["O", 1.35, -0.99, 1.43], ["O", -1.36, 0.97, -1.47], ["O", -1.0, 1.46, 1.36], ["O", -1.46, -1.37, 0.97], ["O", 1.02, -1.52, -1.4], ["Y", -0.02, 2.57, -2.26], ["Y", -2.25, -0.03, 2.58], ["Y", -2.6, 2.23, 0.0], ["Y", 0.01, -2.61, 2.23], ["Y", 2.24, -0.01, -2.61], ["Y", 2.6, -2.27, -0.03], ["Y", 2.62, 2.95, -0.01], ["Y", 0.0, 2.61, 2.96], ["Y", 2.97, -0.01, 2.61], ["Y", -2.98, -0.03, -2.64]], "-2, not settled": [["O", -1.4, 1.17, 0.42], ["O", 1.06, -1.43, 0.58], ["O", 1.3, 1.08, -2.11], ["O", -2.02, -1.87, 0.26], ["Y", -0.3, 2.26, 2.05], ["Y", -2.64, -0.39, 1.68], ["Y", 2.66, -0.34, 1.69], ["O", 1.06, 0.66, 2.92], ["Y", -0.39, -2.99, 1.32], ["O", -1.83, 0.83, -2.62], ["O", 0.88, -2.06, -2.45], ["O", 0.7, 3.48, 0.45], ["Y", 2.29, 2.59, -0.93], ["Y", -2.94, 1.89, -1.0], ["Y", 2.29, -2.66, -0.96], ["O", 3.52, 1.02, 0.11]], "-3, not settled": [["O", 1.18, -1.42, 0.21], ["O", -1.36, 1.29, 0.02], ["O", -2.0, -1.86, -0.09], ["Y", -0.17, 2.25, 1.64], ["Y", -2.52, -0.31, 1.29], ["O", 1.22, 0.72, 2.63], ["Y", 2.72, -0.26, 1.29], ["Y", -0.31, -2.91, 0.94], ["O", 1.47, 1.19, -2.6], ["O", -1.3, -1.86, 2.67], ["O", -1.71, 1.07, 2.96], ["O", 0.8, 3.54, 0.06], ["O", -1.78, 0.94, -3.07], ["O", 1.01, -2.04, -2.88], ["Y", -2.85, 1.96, -1.4], ["Y", 2.37, -2.6, -1.34]]}}}, "notes": {"on all the methods": ["Charges from +3 to −3 were calculated, in a supercell of 80 atoms whose images lie 10.6 Å apart. There, at one mean-value k-point, away from Γ, VASP relaxed 96 defect structures with PBEsol, and then, with r²SCAN, the best at each charge that the defect held. A relaxation stops, often at its first step in the second functional, once it is predicted to gain under 4 meV more in the first or 8 meV in the second (16 after its first step), and that gain is counted. One that runs out of steps may have up to 50 meV left. The size correction (after Kumagai and Oba) uses a static permittivity of 12.8. Each of two sites of Y had its own search through the charges. The numbers here are for the site Y1, on which the defect costs least in PBEsol at a charge of −1.", "An element's sites are numbered in the order in which the structure lists them.", "Every value leaves out spin–orbit coupling, which in r²SCAN hardly changes the host's gap.", "The host was relaxed with its symmetry kept. On a coarser k-mesh that both codes took, VASP's gap with the supercell's PAW files differs from our DFT code's in HSE06 by −0.007 eV (−0.1%), and in DD-RSH-CAM by −0.018 eV (−0.3%).", "DD-RSH-CAM's share of exact exchange comes from the electronic permittivity in r²SCAN, and wasn't made self-consistent. Fitted to the screening in the random-phase approximation on r²SCAN's bands, its inverse range is 1.37 Å⁻¹.", "The search can miss a lower structure. In the quickest 59 settled defects of a random sample, twelve further random starting structures at each charge that they held lowered the least energy at some Fermi level by over 0.1 eV in 8, in r²SCAN's first supercell, and by up to 1.3 eV (26% of that gap). This record's search had no such random structures.", "To scale any error here, 0.1 eV is 1.8% of this crystal's gap in HSE06. The tests and other runs of ours that the methods' notes cite mostly used earlier builds of the programs."], "on r²SCAN": ["The band edges are HSE06's, by our DFT code, 5.7 eV apart, with the top placed by VASP. Aligned by the mean electrostatic potential, HSE06's valence-band top lies 0.74 eV below r²SCAN's, and its conduction-band bottom 0.24 eV above r²SCAN's, whose gap is 4.67 eV with the supercell's settings. Unless it is said below, a deep level stays put while those edges move, so its depth changes by that edge's shift.", "The defect's levels aren't settled, since at a charge of −2 a run didn't finish or didn't settle.", "The study goes on without counting those runs of the defect, so none of the numbers below is settled. As the Fermi level rises through the gap, the defect's charge goes from +3 to +1, then 0, then −1, then −2, then −3. (+3/+1) lies 0.26 eV above the valence-band top and 5.39 eV below the conduction-band bottom. It takes more than one electron at once (negative U), and there the charge +2 lies 0.46 eV higher. (+1/0) lies 1.63 eV above the valence-band top and 4.02 eV below the conduction-band bottom. (0/−1) lies 1.87 eV above the valence-band top and 3.79 eV below the conduction-band bottom. (−1/−2) lies 4.91 eV above the valence-band top and 0.74 eV below the conduction-band bottom. (−2/−3) lies 5.01 eV above the valence-band top and 0.64 eV below the conduction-band bottom.", "At a charge of −1, with two unpaired electrons and 86% of the atoms' spin on one Ni, it has 6 O at 2.20 to 2.31 Å, where Y had 6 O at 2.28 Å. At a charge of −2, with one unpaired electron and 89% of the atoms' spin on one Ni, it has 2 O at 1.87 Å, where Y had 6 O at 2.28 Å (of which 4 O are now 2.71 to 3.32 Å away), and lies 1.1 Å off the site. At a charge of 0, with one unpaired electron and 74% of the atoms' spin on one Ni, it has 6 O at 2.02 to 2.33 Å, where Y had 6 O at 2.28 Å. At a charge of +1, it has 6 O at 2.00 Å, where Y had 6 O at 2.28 Å. At a charge of −3, it has 2 O at 1.87 Å, where Y had 6 O at 2.28 Å (of which 4 O are now 2.73 to 3.67 Å away), and lies 1.4 Å off the site.", "Formation energy, not settled: 1.24 eV with the Fermi level in mid-gap (0.04 eV at the valence-band top and −2.97 eV at the conduction-band bottom), under the conditions of growth that favour the defect most, with chemical potentials, counted from the elements at 0 K, of −1.32 eV for Ni and −8.04 eV for Y, in equilibrium with solid YNiO₃ from the Materials Project. Where the energy is below zero, the defect would form until it had moved the Fermi level.", "At a charge of 0 the defect can capture an electron from the conduction-band bottom, which frees 3.79 eV. Its luminescence isn't settled, since its levels aren't, so these numbers are only for information. The atoms then move, by 2.1 amu^½ Å in mass-weighted distance, and give 1.17 eV to phonons, so the emission peaks at 2.62 eV. Of that relaxation, 0.33 eV is the correction for the cell's size, mostly for the ions' polarisation beyond it. The motion and its forces are only those within the cell. By the forces that set off that motion, the phonons' mean energy is 58 meV, and so the Huang–Rhys factor is 20. That makes the band 0.61 eV wide at half its height in the cold, and 0.68 eV at 300 K. The two states' parabolas cross 1.5 eV up, which is the classical barrier to capture without light. Any error in HSE06's gap passes into these energies.", "At a charge of −2 at least one starting structure didn't settle, or moved atoms too far out for this cell, and is left out. Where Ni has a partly filled d or f shell, its levels are less sure, since r²SCAN misplaces such a shell. At a charge of +3 a state with two unpaired electrons lay lowest in PBEsol, but had some of its charge in a band. So the one that was kept, with no unpaired electrons, may be an excited state, and that charge more stable than it seems. That near the valence-band top, and at so high a charge, (+3/+1) may not lie in the gap at all, given the error of the correction for the cell's size.", "The levels on the other site are only for information, and are from r²SCAN's energies, counted from HSE06's valence-band top. On Y2 it costs 0.25 eV more in mid-gap, and has (+3/+1) at 0.72 eV; (+1/0) at 1.27 eV; (0/−1) at 1.89 eV; (−1/−2) at 4.22 eV; (−2/−3) at 4.99 eV.", "The chemical potentials rest on energies at 0 K in r²SCAN, by our DFT code, of the elements, the host and any competing phases, each relaxed within its symmetry and searched for lower magnetic states in small cells. Those phases were picked from lists of known and predicted crystals by earlier calculations and learned potentials' estimates, so one may have been missed. Unmeasured cells that seem to be only the host with a little of the guest weren't counted.", "The formation energy depends only on the difference between the two chemical potentials, and other pairs may give the same.", "Only the nearest neighbours are listed, so longer bonds may be left out."], "on HSE06": ["The defect's levels aren't settled, since at a charge of −2 a run didn't finish or didn't settle. The study goes on without counting those runs of the defect, so none of the numbers below is settled.", "Our DFT code then relaxed the perfect cell and nine of the defect's structures in HSE06, on the same lattice. The perfect cell's atoms hardly moved. The valence-band top and the gap of 5.65 eV are HSE06's by our DFT code for the crystal's own cell, whose atoms were relaxed likewise, but on a k-mesh and with its symmetry kept. That hardly changed the gap.", "At each structure's end our DFT code searched for a lower electronic state, with the net spin free. The atoms were held in that search, so it can miss a state that is lower only once they have moved. For the states that count it found none more than 0.03 eV lower.", "As the Fermi level rises through the gap, the defect's charge goes from +3 to +1, then 0, then −1, then −2, then −3. (+3/+1) lies 0.45 eV above the valence-band top and 5.20 eV below the conduction-band bottom. It takes more than one electron at once (negative U), and there the charge +2 lies 0.64 eV higher. (+1/0) lies 1.03 eV above the valence-band top and 4.62 eV below the conduction-band bottom. (0/−1) lies 1.31 eV above the valence-band top and 4.35 eV below the conduction-band bottom. (−1/−2) lies 4.92 eV above the valence-band top and 0.74 eV below the conduction-band bottom. (−2/−3) lies 5.49 eV above the valence-band top and 0.17 eV below the conduction-band bottom.", "Counting from the valence-band top, the study from r²SCAN's energies, in the same gap, has (+3/+1) at 0.26 eV; (+1/0) at 1.63 eV; (0/−1) at 1.87 eV; (−1/−2) at 4.91 eV; (−2/−3) at 5.01 eV.", "At a charge of −1, with two unpaired electrons and 88% of the atoms' spin on one Ni, it has 6 O at 2.21 to 2.30 Å, where Y had 6 O at 2.28 Å. At a charge of 0, with one unpaired electron and 73% of the atoms' spin on one Ni, it has 6 O at 2.01 to 2.33 Å, where Y had 6 O at 2.28 Å. At a charge of −2, with one unpaired electron and 90% of the atoms' spin on one Ni, it has 2 O at 1.89 Å, where Y had 6 O at 2.28 Å (of which 4 O are now 2.72 to 3.34 Å away), and lies 1.0 Å off the site. At a charge of +1, it has 6 O at 1.97 Å, where Y had 6 O at 2.28 Å. At a charge of −3, it has 2 O at 1.87 Å, where Y had 6 O at 2.28 Å (of which 4 O are now 2.75 to 3.69 Å away), and lies 1.4 Å off the site.", "The defect's own relaxation in HSE06 gained 0.07 eV at +3, 0.13 eV at +2, 0.03 eV at +1, 0.01 eV at 0, 0.01 eV at −1, 0.04 eV at −2 and 0.01 eV at −3.", "At a charge of 0 the defect can capture an electron from the conduction-band bottom, which frees 4.35 eV. Its luminescence isn't settled, since its levels aren't, so these numbers are only for information. The atoms then move, by 2.2 amu^½ Å in mass-weighted distance, and give 1.37 eV to phonons, so the emission peaks at 2.98 eV. Of that relaxation, 0.35 eV is the correction for the cell's size, mostly for the ions' polarisation beyond it. The motion and its forces are only those within the cell. By the forces that set off that motion, the phonons' mean energy is 59 meV, and so the Huang–Rhys factor is 23. That makes the band 0.67 eV wide at half its height in the cold, and 0.74 eV at 300 K. The two states' parabolas cross 1.6 eV up, which is the classical barrier to capture without light. Any error in HSE06's gap passes into these energies.", "At a charge of −2 at least one starting structure didn't settle, or moved atoms too far out for this cell, and is left out. Where Ni has a partly filled d or f shell, its levels are less sure, since its starting structures and spins come from semilocal functionals, and a hybrid too can misplace such a shell. That near the conduction-band bottom, and at so high a charge, (−2/−3) may not lie in the gap at all, given the error of the correction for the cell's size.", "The levels on the other site are only for information, and are from r²SCAN's energies, counted from HSE06's valence-band top. On Y2 it costs 0.25 eV more in mid-gap, and has (+3/+1) at 0.72 eV; (+1/0) at 1.27 eV; (0/−1) at 1.89 eV; (−1/−2) at 4.22 eV; (−2/−3) at 4.99 eV.", "Only the nearest neighbours are listed, so longer bonds may be left out."], "on DD-RSH-CAM": ["The defect's levels aren't settled, since at a charge of −2 a run didn't finish or didn't settle. The study goes on without counting those runs of the defect, so none of the numbers below is settled.", "Our DFT code then relaxed the perfect cell and nine of the defect's structures in DD-RSH-CAM, on the same lattice. The perfect cell's atoms moved by up to 0.01 Å, which gained 0.03 eV, and the defect's structures were given the same moves beforehand. The valence-band top and the gap of 7.08 eV are DD-RSH-CAM's by our DFT code for the crystal's own cell, whose atoms were relaxed likewise, but on a k-mesh and with its symmetry kept. That hardly changed the gap. DD-RSH-CAM's share of exact exchange falls from 100% at short range to 27% at long range, which is the inverse of the crystal's electronic permittivity, and is half way between at 0.3 Å.", "At each structure's end our DFT code searched for a lower electronic state, with the net spin free. The atoms were held in that search, so it can miss a state that is lower only once they have moved. At a charge of +3 the state that counts is that search's, with opposed moments and no net spin, and lies 1.86 eV below the state with no net spin from which the search began, which is part of its gain on relaxing. At a charge of +1 the state that counts is that search's, with opposed moments and no net spin, and lies 2.19 eV below the state with no net spin from which the search began, which is part of its gain on relaxing. At a charge of −3 the state that counts is that search's, with opposed moments and no net spin, and lies 0.74 eV below the state with no net spin from which the search began, which is part of its gain on relaxing.", "Its levels in DD-RSH-CAM aren't settled, since not every run finished soundly.", "Counting from the valence-band top, the study from r²SCAN's energies, in HSE06's gap of 5.7 eV, has (+3/+1) at 0.26 eV; (+1/0) at 1.63 eV; (0/−1) at 1.87 eV; (−1/−2) at 4.91 eV; (−2/−3) at 5.01 eV. That puts (+3/+1) 5.39 eV, (+1/0) 4.02 eV, (0/−1) 3.79 eV, (−1/−2) 0.74 eV and (−2/−3) 0.64 eV below HSE06's conduction-band bottom.", "These further numbers aren't settled. By DD-RSH-CAM's own states, at +3, +1, 0, −1, −2 and −3, (+3/+1) lies 1.49 eV above the valence-band top, (+1/0) lies 1.84 eV above the valence-band top, (0/−1) lies 2.10 eV above the valence-band top and (−1/−2) lies 0.22 eV below the conduction-band bottom."]}, "run_times": ["HSE06 single point, with a search for lower states, in our DFT code, 2 runs (80 atoms): 388 to 956 s each on 8 vCPUs (AMD EPYC, Intel Xeon).", "HSE06 relaxation, with a search for lower states, in our DFT code, 10 runs (80 atoms): 232 to 13,978 s each on 8 vCPUs (AMD EPYC, Intel Xeon).", "HSE06 band edges of the host in our DFT code (40 atoms): 54 s on 16 vCPUs (AMD EPYC).", "HSE06 relaxation of the host's own cell in our DFT code (40 atoms): 318 s on 8 vCPUs (Intel Xeon).", "HSE06 band edges of the host in our DFT code (40 atoms): 151 s on 8 vCPUs (Intel Xeon).", "DD-RSH-CAM single point, with a search for lower states, in our DFT code (80 atoms): 528 s on 8 vCPUs (AMD EPYC).", "DD-RSH-CAM relaxation, with a search for lower states, in our DFT code, 9 runs (80 atoms): 414 to 23,408 s each on 8 vCPUs (AMD EPYC, Intel Xeon).", "DD-RSH-CAM band edges of the host in our DFT code (40 atoms): 93 s on 16 vCPUs (AMD EPYC).", "DD-RSH-CAM relaxation of the host's own cell in our DFT code (40 atoms): 278 s on 8 vCPUs (AMD EPYC).", "DD-RSH-CAM band edges of the host in our DFT code (40 atoms): 675 s on 8 vCPUs (Intel Xeon).", "DD-RSH-CAM relaxation, with a search for lower states, in our DFT code, which ended unfinished: 21,605 s on 8 vCPUs (Intel Xeon)."]}